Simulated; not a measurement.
{"formula": "Ca2TiReO6", "space_group": "P2_1/m", "property": "relaxed structure and formation energy", "method": {"name": "r²SCAN+U (U = 1.4 eV on Ti)", "program": "dft", "known_error": "On oxides and halides with a U in our tests, it missed measured formation enthalpies by 0.03 eV per atom and volumes by 1% on average. Its competing phases and elements may have used any of our builds. Put on one zero, their energies agreed within 0.13 meV per atom in nine of ten, but about one magnetic run in fifty ended in another state."}, "notes": ["A learned potential took the relaxation's first steps, and DFT finished it. No distortion of lower symmetry was looked for, except any that an order of spins or orbitals brings, so the crystal may be unstable against one.", "The values with spin–orbit coupling rest on a further run, with no atom moved and the spins started along c. All the others leave it out.", "The hull is built from a list of measured and predicted phases of these elements, in the same method. Most of those were relaxed by a learned potential and then loosely by DFT, which in a few left the potential's cell as it was.", "The energies of the metals with a U, and of O₂, F₂ and Cl₂, each have a shift that is fitted to measured formation enthalpies.", "A label such as Ca1 counts that element's sites, in the structure's order.", "The formation energy is relative to fcc Ca, Ti's fitted energy, hcp Re and O₂'s fitted energy.", "Our list of phases has no other structure of this formula, so none was compared.", "Its gap is called direct or indirect in the zone of the magnetic cell, which is twice as large as the crystal's primitive cell and folds its bands.", "With spin–orbit coupling a gap in r²SCAN+U is usually too narrow, so it needn't be nearer the real one than the gap without.", "The magnetic orders were compared without spin–orbit coupling, which is strong on Re, and can change which is lowest.", "r²SCAN+U can choose the wrong magnetic order, or give one to a crystal that really has none."], "caution": "Some of these results are doubtful; see the notes after them.", "structure": {"cell": {"a": 5.397, "b": 7.688, "c": 5.521, "beta": 89.99}, "sites": [["Ca", "2e", 0.0119, 0.25, 0.5499], ["Ca", "2e", 0.4916, 0.25, 0.0454], ["Ti", "2a", 0, 0, 0], ["Re", "2d", 0.5, 0, 0.5], ["O", "2e", 0.5814, 0.25, 0.4796], ["O", "2e", 0.9192, 0.25, 0.9769], ["O", "4f", 0.2011, 0.0429, 0.291], ["O", "4f", 0.2929, 0.0422, 0.7966]], "relaxed_in": "r²SCAN+U (U = 1.4 eV on Ti)", "before_relaxation": {"source": "a calculated one from the Open Quantum Materials Database", "space_group": "P2_1/m", "cell": {"a": 5.436, "b": 7.623, "c": 5.526, "beta": 90.57}, "sites": [["Ca", "2e", 0.0151, 0.25, 0.5541], ["Ca", "2e", 0.4918, 0.25, 0.0463], ["Ti", "2a", 0, 0, 0], ["Re", "2d", 0.5, 0, 0.5], ["O", "2e", 0.5831, 0.25, 0.4832], ["O", "2e", 0.9134, 0.25, 0.9752], ["O", "4f", 0.2012, 0.0463, 0.2908], ["O", "4f", 0.2942, 0.0453, 0.7956]]}}, "values": {"formation_energy_eV_per_atom": -2.934, "energy_above_hull_meV_per_atom": 17, "band_gap_eV": 1.27, "gap_is_direct": false, "least_direct_gap_eV": 1.4, "density_g_per_cm3": 5.95, "volume_Å3_per_atom": 11.45, "magnetic_order": "antiferromagnetic", "kind_of_order_is_decided_in_this_method": true, "net_moment_μB_per_formula_unit": 0.0, "formation_energy_with_spin_orbit_eV_per_atom": -2.928, "band_gap_with_spin_orbit_eV": 1.06, "dimensions_of_bonding": 3, "is_polar": false, "nearest_neighbours_Å": {"Re–O": 1.97, "Ti–O": 1.97, "Ca–O": 2.34}, "neighbours": {"Ca1 and Ca2": "8 O at 2.34 to 2.68 Å [more O from 3.10 Å]", "Ti": "6 O at 1.97 Å [TiO₆ octahedron]", "Re": "6 O (2 at 1.97 and 4 at 2.01 Å) [ReO₆ octahedron]", "O1": "2 Re at 1.97 Å (153° apart) and 2 Ca at 2.36 and 2.45 Å", "O2": "2 Ti at 1.97 Å (153° apart) and 2 Ca at 2.34 and 2.41 Å", "O3 and O4": "1 Ti at 1.97 Å, 1 Re at 2.01 Å (Ti–O–Re 152°) and 3 Ca at 2.36 to 2.68 Å"}, "shortest_distances_of_other_pairs_Å": {"Ca–Ti": 3.14, "Ca–Re": 3.16, "Ca–Ca": 3.77, "Ti–Ti": 3.84, "Re–Re": 3.84, "Ti–Re": 3.86}, "lowest_mixture_of_other_formulas": [{"formula": "CaReO3", "space_group": "Cmcm", "share_of_atoms": 0.5, "formation_energy_eV_per_atom": -2.448, "structure_is_from": "our own calculations"}, {"formula": "CaTiO3", "space_group": "Pnma", "share_of_atoms": 0.5, "formation_energy_eV_per_atom": -3.455, "structure_is_from": "the Materials Project"}], "energy_above_that_mixture_meV_per_atom": 17}, "notes_on_the_results": {"notes": ["Through its 8 O, Ca1 shares faces with 2 Ti, edges with 4 Ca and 4 Re, and corners with 6 Ca and 2 Ti. Through its 8 O, Ca2 shares faces with 2 Re, edges with 4 Ca and 4 Ti, and corners with 6 Ca and 2 Re. Through its 6 O, Ti shares faces with 2 Ca, edges with 4 Ca, and corners with 2 Ca, 2 Ti (Ti–O–Ti 153°) and 4 Re. Through its 6 O, Re shares faces with 2 Ca, edges with 4 Ca, and corners with 2 Ca, 4 Ti and 2 Re (Re–O–Re 153°).", "Occupations of the d shells' natural orbitals, out of 1 for each spin, with U = 1.4 eV on Ti: Ti, 0.29, 0.28, 0.21, 0.18 × 2 in both spins.", "Its band edges weren't searched for again with spin–orbit coupling, so its gap with that may be too wide.", "The crystal has moments on Re, which has no U, and in our tests on such compounds the gap in r²SCAN+U was typically a third of HSE06's."]}, "run_times": {"relaxation_and_ground_state": ["The learned potential PET-MAD, first guess at the structure, which DFT may not use (20 atoms): 12 s on 4 vCPUs (AMD EPYC).", "r²SCAN+U single point, 2 runs (20 atoms): 23 s (108 k-points, light settings) and 28 s (36 k-points, spin-polarised) on 4 vCPUs (Intel Xeon).", "r²SCAN+U single point, 18 runs (spin-polarised): from 9 s (20 atoms, 144 k-points, light settings) to 81 s (40 atoms, 90 k-points) on 16 vCPUs, summing to 8.3 min.", "r²SCAN+U relaxation, 3 runs (spin-polarised): from 19 s (40 atoms, 3×3×3 k-mesh, 5 steps) to 78 s (40 atoms, 45 k-points, 6 steps) on 16 vCPUs (Intel Xeon), summing to 2.7 min.", "r²SCAN+U single point with band energies, 4 runs (40 atoms, spin-polarised): from 22 s (90 k-points, bands at 11 k-points) to 85 s (90 k-points, bands at 44 k-points) on 16 vCPUs, summing to 3.4 min.", "r²SCAN+U+SOC single point with band energies (40 atoms, 3×3×3 k-mesh, bands at 12 k-points): 45 s on 16 vCPUs (AMD EPYC).", "Together these used 4.1 vCPU-hours."]}}